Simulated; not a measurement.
{"formula": "Sr4Bi2Sb", "space_group": "I-42d", "property": "orbital make-up of the electronic states", "method": {"name": "r²SCAN+rVV10, with Löwdin's projections of the states", "program": "our DFT code", "known_error": "In our tests on 61 crystals, our DFT code and VASP agreed within 0.05 eV on a centre and 1 point on a share nine times in ten, but another choice of orbitals often changes a share by 10 to 60% of itself, and typically moves a centre by 0.1 eV, or by 0.3 for an early metal's d and 0.7 for a metal's p."}, "notes": ["Our DFT code projects the states on free atoms' orbitals, made orthogonal by Löwdin's method, and our own script averages over energy, so counts and shares are approximate.", "A shell's centre is the mean energy of the middle 80% of its filled states, over all its element's atoms, and its marks are the means around their 10% and 90% points. Its count includes its share of the bonds, so a formally empty shell has one too.", "Energies are from the Fermi level, and states are counted down to −17 eV. A shell may have gaps between its marks, so its centre is a mean and needn't be a level. Weight in a distant band can pull a mark far out, and the centre too.", "Densities of states are of both spins, and are converged to about 5%, except beside narrow peaks and in dips. Those at the Fermi level are averaged over about 0.1 eV, so beside a steep edge they take in its tail.", "The rest of the states lies in shells that aren't named, such as most elements' outer s, or in no orbital, as between the atoms. Most metals' empty p shells aren't projected on, so their neighbours' counts and shares take in part of that weight.", "The empty d shell of Sr is projected on for the shares, and not for the counts.", "The d shell of Sr is wide enough to take in part of the neighbours' states, so its weight at the Fermi level can be too high.", "These states are calculated without spin–orbit coupling, which would split Bi 6p and Sb 5p."], "caution": "The crystal's structure or ground state is in some doubt; see the notes after the results.", "values": {"filled_shells": {"Bi 6s": {"electrons_per_atom": 1.8, "centre_eV": -9.7, "lower_mark_eV": -9.9, "upper_mark_eV": -9.4}, "Bi 6p": {"electrons_per_atom": 4.7, "centre_eV": -1.03, "lower_mark_eV": -2.2, "upper_mark_eV": -0.2}, "Sb 5s": {"electrons_per_atom": 1.8, "centre_eV": -8.02, "lower_mark_eV": -8.1, "upper_mark_eV": -7.5}, "Sb 5p": {"electrons_per_atom": 4.8, "centre_eV": -1.08, "lower_mark_eV": -2.2, "upper_mark_eV": -0.3}}, "states_at_the_fermi_level_per_eV_per_atom": 0.79, "mean_states_per_eV_per_atom_in_ranges_from_the_fermi_level": {"−1.5 to 0 eV": 1.09, "−0.3 to 0 eV": 0.87, "0 to 0.3 eV": 0.41, "0 to 1.5 eV": 0.096}, "shares_at_the_fermi_level_percent": {"Bi 6p": 53, "Sr 4d": 24, "Sb 5p": 19, "the rest": 3}, "states_at_the_fermi_level_per_eV_per_atom_of_its_element": {"Sr 4d": 0.34, "Bi 6s": 0.007, "Bi 6p": 1.48, "Sb 5s": 0.007, "Sb 5p": 1.06}}, "structure": {"cell": {"a": 10.033, "c": 10.082}, "sites": [["Sr", "16e", 0.0719, 0.1786, 0.2991], ["Bi", "8d", 0.378, 0.25, 0.125], ["Sb", "4a", 0, 0, 0]], "relaxed_in": "r²SCAN+rVV10", "starting_structure": "a calculated one from the Alexandria database"}, "ground_state": {"method": "r²SCAN+rVV10", "program": "our DFT code", "energy_above_hull_meV_per_atom": 25, "magnetic_order": "none"}, "notes_on_the_results": {"notes": ["Within 1.5 eV of the Fermi level the density of states, per eV and atom and averaged over about 0.1 eV, is highest (1.66) at −0.35 eV. It stays above half of that from −0.78 to −0.23 eV. Within 1.5 eV of the Fermi level it is lowest (0.000) at +1.35 eV.", "The remaining notes are on the crystal's structure and ground state.", "Spin–orbit coupling takes the ground state's density of states at the Fermi level from 0.79 to 0.44 per eV per atom. So large a change may come from a sharp peak, and is then unreliable."]}, "run_times": {"this_property": ["Our DFT code, r²SCAN+rVV10 single point with density of states, 2 runs (14 atoms, 5×5×5 k-mesh, 10×10×10 k-mesh for the density of states): 94 s to 1.7 min each on 16 vCPUs (AMD EPYC).", "Of these, the runs added for the analysis of the shells (methods run: r²SCAN+rVV10) used 27 vCPU-minutes.", "Of these, the runs added for the analysis of the Fermi level (methods run: r²SCAN+rVV10) used 25 vCPU-minutes.", "A calculation may also rest on runs that weren't added for it."]}}